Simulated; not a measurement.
{"formula": "La7Co2In2", "space_group": "Cmmm", "property": "plasma frequency and Fermi velocity", "method": {"name": "r²SCAN", "program": "The DFT code and BoltzTraP2 26.3.1", "known_error": "In our tests on 28 metals, its plasma frequencies missed the measured ones by 13% in the median and were mostly too high, most of all in the magnets Fe and FeSn, at 1.7 and 2.6 times the measured."}, "notes": ["BoltzTraP2 interpolated the bands from 4921 irreducible k-points. The sums over the Fermi surface are at 300 K, without spin–orbit coupling. The plasma frequency is Drude's, unscreened. All electrons are taken to have one mean free path λ, which isn't calculated. Correlations that make electrons heavier are left out.", "The remaining notes are on the crystal's structure and ground state.", "r²SCAN puts the magnetic metals Cr, Fe and Co too low in energy beside many of their compounds, so one that has been made can seem unstable, most of all where that element is among its competing phases."], "values": {"plasma_frequency_eV": 2.34, "rms_fermi_velocity_1e5_m_per_s": 2.51, "resistivity_times_mean_free_path_1e-16_ohm_m2": 25.2, "lowest_plasma_frequency_eV": 2.07, "highest_plasma_frequency_eV": 2.72, "resistivity_times_mean_free_path_along_best_axis_1e-16_ohm_m2": 19.5, "resistivity_times_mean_free_path_along_worst_axis_1e-16_ohm_m2": 32.5}, "structure": {"cell": {"a": 8.168, "b": 11.691, "c": 7.202}, "sites": [["La", "2a", 0, 0, 0], ["La", "4l", 0, 0.5, 0.2261], ["La", "8m", 0.25, 0.25, 0.2401], ["Co", "4i", 0, 0.2846, 0], ["In", "4h", 0.1716, 0, 0.5]], "relaxed_in": "r²SCAN", "starting_structure": "a calculated one from the Alexandria database"}, "ground_state": {"method": "r²SCAN", "program": "dft", "energy_above_hull_meV_per_atom": 119, "magnetic_order": "none"}, "notes_on_the_results": {"notes": ["The plasma frequency is 2.72 eV along a, 2.19 along b and 2.07 along c, with a root mean square of 2.34. On their own k-mesh, these sums have 1.04 states per eV and atom at the Fermi level.", "The resistivity times λ is 19.5 × 10⁻¹⁶ Ω m² along a, 26.9 along b and 32.5 along c, with a harmonic mean of 25.2."]}, "run_times": {"this_property": ["r²SCAN single point with band energies, 15 runs (11 atoms, 144 k-points): from 23 s (bands at 280 k-points) to 2.0 min (bands at 968 k-points) on 16 vCPUs, summing to 12 min.", "BoltzTraP2, band interpolation and Boltzmann transport, 5 runs (11 atoms, 8 bands): from 4 s (48 irreducible k-points) to 34 s (1,936 irreducible k-points) on 4 vCPUs (Intel Xeon), summing to 57 s.", "BoltzTraP2, band interpolation and Boltzmann transport (11 atoms, 8 bands, 4,921 irreducible k-points): 82 s on 32 vCPUs (AMD EPYC).", "Together these used 4.1 vCPU-hours."]}}